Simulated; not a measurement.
{"material": "amorphous SiO₂/largely crystalline HfO₂ with an oxide layer of 75% Dy and 25% Y", "family": "dipole layers between amorphous silica and largely crystalline hafnia", "design": {"dopant": "Y", "codopant": "Dy", "share": 75}, "added_cations_1e14_per_cm2": {"Dy": 5.44, "Y": 1.81}, "method": "Learned potentials made this structure. NEP89 quenched the two films, and PET-MAD relaxed them, and then, with every mass set to 25 u, melted the middle of the stack at 5000 K, held it at 3200 K for 4.5 ps, cooled it to 1400 K in 9 ps and then to 100 K, and relaxed it. r²SCAN in our DFT code at 500 eV (PAW, Γ point, dipole correction) then relaxed it for up to 12 steps, towards 0.12 eV/Å. Atoms tagged 0 stayed where the potentials put them, and those tagged 2 moved as one body. The undoped stacks' and crystalline oxides' values were calculated beforehand in our DFT code, with the same PAW files. A threshold shift is the vacuum step of a blank, which is the same stack with a layer of HfO₂, less this stack's. The learned potential is poor for open 4f shells, so it melted Y in place of Dy, and only the DFT relaxation tells the two apart. There Dy is trivalent, with its 4f electrons held in the core, so their levels are left out of the gap.", "check_against_measurements": "This method missed its check: for six elements, differences between mean shifts were 0.32 V off, where 0.25 was allowed and predicting no change gives 0.44. That supports a large change's direction, and not its size. The other quantities are unchecked. Measured with Dy alone, in other stacks: about −0.25 V from a 1 nm cap, of which an unknown share reached the interface (Van Elshocht et al., Journal of Vacuum Science and Technology B 27, 209, 2009). Measured with Y alone, in other stacks: −0.14 V for 0.1 nm of its oxide, and −0.22 V for 0.7 nm (Zheng et al., IEEE Transactions on Electron Devices, 2022).", "limits": "There is no silicon channel, gate metal or fixed charge, and the layer was put at the interface by hand. The potentials have no explicit long-range electrostatics. PET-MAD's energies favour large dipoles more than r²SCAN's do, so it probably exaggerates differences between layers. The slab's free faces can set its gap. The melt's height is fixed by an assumed volume for each oxide, which the added thickness mostly repeats.", "note": "This is one small glass. Its step scatters from glass to glass by 0.6 to 1.2 V, depending on the layer, so only the mean of many is a prediction. A state's shares are as our DFT code divides it among the atoms, and another division would give other shares.", "caution": "Some of these results are doubtful; see the notes after them.", "zero_of_the_shifts": "The blank only adds HfO₂ to HfO₂, which should shift nothing, yet its vacuum step lies 0.26 ± 0.05 V from that of the stack with no layer, for an unknown cause. So the zero of these shifts is unsure by about that much, and those from the blank were mostly more negative than the measured ones.", "threshold_shift_of_all_cells_V": {"mean": -0.321, "standard_error": 0.068, "cells": 128, "mean_from_the_stack_with_no_layer": -0.056}, "r2SCAN": {"vacuum_step_hafnia_less_silica_eV": -0.877, "slab_gap_eV": 4.424, "highest_filled_state_shares": {"O": 0.95, "Si": 0.0, "Hf": 0.05, "Y": 0.0, "Dy": 0.0}, "lowest_empty_state_shares": {"O": 0.4, "Si": 0.0, "Hf": 0.58, "Y": 0.0, "Dy": 0.01}, "threshold_shift_V": -0.616, "largest_force_left_eV_per_angstrom": 0.069, "dopants": {"Dy": {"effective_coordination_number": 5.58, "oxygen_bond_angstrom": 2.293, "share_of_its_oxygens_on_Si": 0.43, "share_of_its_oxygens_on_Hf": 0.61}, "Y": {"effective_coordination_number": 5.19, "oxygen_bond_angstrom": 2.246, "share_of_its_oxygens_on_Si": 0.3, "share_of_its_oxygens_on_Hf": 0.7}}, "Si_O_Si_bridges": 41, "oxygens_on_one_Si": 14, "O_O_bonds": 0}, "HSE06_on_that_structure": {"vacuum_step_hafnia_less_silica_eV": -0.949, "slab_gap_eV": 5.493}, "structure_from_the_learned_potentials": {"cell_angstrom": [10.5, 10.5, 29.0], "elements": "O Si Si O O Si Si O O Si O O Si O O O O O Si O O O O O O O O O Si O O Si O O O Si Si O O O Si O O O Si O O Si O O Si Si Si O Si O O O O Si O O Si Si Si O Si Si O O O O Hf Hf O Hf Hf O O O Hf Hf O O O O O O O O O O Hf O O O Hf Hf Hf O O O O O O Hf O Hf O O O O O O O O O Hf Hf Hf O O O Hf O O O Hf O O Hf Hf Hf O O Hf O O Hf O O Hf O Hf O O Y Dy Dy O O Dy Y Dy O O O Dy O O Dy O O O", "tags": "10001011111010010011000010101010111011110000100001011100011010100010011012111211221212221212222112122111222112121122222121111112121121222211112211111111111111111111", "positions_angstrom": [[10.159, 0.019, 9.895], [2.773, 7.508, 5.991], [5.548, 6.995, 6.795], [3.584, 1.217, 7.736], [2.461, 1.536, 10.132], [3.217, 6.475, 8.502], [10.365, 5.35, 10.556], [2.684, 3.007, 12.26], [4.153, 10.146, 10.014], [3.86, 9.587, 11.548], [6.522, 4.474, 10.341], [2.497, 7.604, 7.591], [2.22, 1.508, 11.738], [8.548, 8.969, 5.833], [0.393, 4.509, 6.57], [8.48, 2.02, 9.643], [6.854, 7.806, 7.307], [10.115, 5.268, 8.933], [3.85, 1.129, 9.339], [5.109, 8.788, 12.155], [9.142, 8.653, 8.404], [6.147, 5.694, 6.034], [2.276, 0.732, 5.604], [8.913, 0.657, 7.371], [1.211, 4.437, 10.833], [10.33, 0.14, 5.226], [0.913, 0.996, 12.476], [8.212, 4.478, 7.277], [8.729, 0.537, 10.447], [4.796, 1.503, 5.454], [8.952, 5.018, 11.304], [2.027, 4.667, 6.524], [2.88, 6.709, 10.063], [9.276, 0.446, 16.288], [5.084, 2.147, 9.724], [0.05, 9.358, 8.824], [5.316, 3.768, 9.524], [3.419, 0.47, 12.385], [8.018, 8.591, 14.011], [8.792, 2.219, 14.346], [6.69, 4.342, 6.734], [7.545, 0.778, 5.11], [4.416, 7.71, 5.839], [2.776, 3.269, 6.114], [7.683, 7.797, 15.42], [5.593, 3.934, 7.877], [2.401, 5.958, 5.556], [9.656, 5.201, 7.386], [9.346, 6.672, 6.775], [8.496, 0.053, 11.954], [8.824, 0.057, 5.838], [2.776, 4.428, 11.362], [1.722, 7.635, 10.748], [1.125, 8.505, 9.584], [1.202, 10.078, 5.931], [2.55, 5.073, 8.012], [4.798, 6.534, 8.156], [0.907, 2.151, 14.889], [3.917, 4.329, 10.198], [6.364, 1.635, 5.867], [6.61, 6.216, 12.467], [6.475, 1.238, 7.449], [7.395, 5.657, 11.119], [3.366, 1.736, 6.221], [7.773, 1.135, 8.433], [0.888, 9.844, 7.522], [10.062, 3.003, 15.01], [8.456, 7.984, 7.099], [6.737, 3.186, 5.622], [3.128, 5.446, 12.6], [7.483, 10.399, 9.542], [1.851, 8.677, 5.338], [4.988, 8.295, 19.739], [4.616, 2.142, 23.464], [6.496, 6.645, 15.421], [9.659, 0.516, 18.33], [5.251, 9.744, 16.348], [2.865, 0.993, 23.888], [8.391, 5.208, 17.973], [4.296, 8.86, 14.927], [2.863, 10.059, 22.361], [6.368, 10.058, 22.359], [4.07, 4.229, 17.788], [4.616, 3.394, 21.882], [4.325, 6.832, 18.384], [6.368, 8.685, 23.829], [9.866, 8.684, 23.84], [8.127, 8.646, 21.878], [6.463, 3.523, 16.584], [2.863, 6.246, 23.889], [6.683, 7.198, 19.315], [4.616, 0.67, 22.073], [9.863, 4.804, 22.365], [8.115, 5.922, 22.069], [6.367, 0.993, 23.887], [1.101, 4.683, 17.924], [8.268, 8.333, 19.798], [4.615, 7.392, 23.461], [4.675, 2.578, 16.604], [1.107, 8.646, 21.878], [8.118, 3.396, 21.88], [9.946, 4.597, 20.318], [10.464, 4.546, 14.7], [6.477, 9.583, 20.255], [1.115, 0.673, 22.072], [2.862, 4.805, 22.367], [4.614, 5.92, 22.074], [1.078, 3.626, 19.734], [1.69, 7.627, 18.284], [6.367, 3.434, 23.835], [2.864, 9.591, 20.196], [8.118, 0.673, 22.069], [3.587, 5.786, 15.536], [9.378, 8.92, 18.167], [1.114, 3.395, 21.885], [2.861, 8.685, 23.829], [6.365, 6.244, 23.888], [8.118, 2.14, 23.463], [6.365, 4.806, 22.364], [4.357, 3.41, 19.713], [4.616, 8.645, 21.878], [9.784, 10.064, 20.257], [2.853, 4.692, 20.234], [0.843, 8.658, 19.76], [7.028, 8.888, 16.463], [1.159, 10.307, 18.166], [10.275, 2.227, 19.173], [8.117, 7.392, 23.46], [4.586, 9.527, 18.231], [9.861, 3.432, 23.839], [3.07, 0.458, 18.662], [7.776, 1.93, 16.294], [1.112, 7.393, 23.462], [2.57, 2.125, 19.679], [9.862, 6.24, 23.89], [9.866, 10.054, 22.363], [9.865, 0.989, 23.89], [1.113, 5.921, 22.074], [2.7, 6.005, 17.437], [6.18, 4.309, 19.872], [4.775, 1.8, 18.541], [9.959, 5.319, 16.704], [2.865, 3.435, 23.84], [1.114, 2.139, 23.467], [6.002, 1.052, 15.812], [3.467, 0.661, 16.602], [0.392, 8.498, 16.52], [4.813, 6.864, 13.946], [8.279, 3.513, 19.495], [2.531, 8.619, 11.752], [9.92, 7.362, 20.21], [2.268, 4.398, 14.39], [2.513, 0.632, 14.622], [7.248, 8.483, 11.842], [0.922, 9.689, 14.808], [9.076, 7.13, 15.997], [3.549, 2.792, 15.006], [6.195, 5.632, 17.675], [7.641, 7.044, 10.329], [0.444, 6.761, 11.238], [9.734, 0.191, 13.879], [9.448, 3.27, 16.523], [7.896, 1.592, 18.264], [1.12, 6.458, 16.124]]}, "structure_after_r2SCAN": {"cell_angstrom": [10.5, 10.5, 29.0], "elements": "O Si Si O O Si Si O O Si O O Si O O O O O Si O O O O O O O O O Si O O Si O O O Si Si O O O Si O O O Si O O Si O O Si Si Si O Si O O O O Si O O Si Si Si O Si Si O O O O Hf Hf O Hf Hf O O O Hf Hf O O O O O O O O O O Hf O O O Hf Hf Hf O O O O O O Hf O Hf O O O O O O O O O Hf Hf Hf O O O Hf O O O Hf O O Hf Hf Hf O O Hf O O Hf O O Hf O Hf O O Y Dy Dy O O Dy Y Dy O O O Dy O O Dy O O O", "tags": "10001011111010010011000010101010111011110000100001011100011010100010011012111211221212221212222112122111222112121122222121111112121121222211112211111111111111111111", "positions_angstrom": [[10.168, 0.037, 9.866], [2.773, 7.508, 5.991], [5.548, 6.995, 6.795], [3.584, 1.217, 7.736], [2.479, 1.496, 10.043], [3.217, 6.475, 8.502], [10.423, 5.299, 10.541], [2.718, 2.929, 12.17], [4.153, 10.066, 9.871], [3.937, 9.513, 11.413], [6.607, 4.336, 10.298], [2.497, 7.604, 7.591], [2.275, 1.435, 11.64], [8.548, 8.969, 5.833], [0.393, 4.509, 6.57], [8.465, 2.01, 9.649], [6.854, 7.806, 7.307], [10.115, 5.268, 8.933], [3.882, 1.083, 9.302], [5.218, 8.718, 11.921], [9.142, 8.653, 8.404], [6.147, 5.694, 6.034], [2.276, 0.732, 5.604], [8.913, 0.657, 7.371], [1.278, 4.398, 10.756], [10.33, 0.14, 5.226], [0.993, 0.869, 12.363], [8.212, 4.478, 7.277], [8.728, 0.521, 10.426], [4.796, 1.503, 5.454], [9.036, 4.888, 11.286], [2.027, 4.667, 6.524], [2.89, 6.686, 10.055], [9.55, 0.177, 15.922], [5.122, 2.08, 9.714], [0.05, 9.358, 8.824], [5.356, 3.698, 9.505], [3.531, 0.42, 12.233], [8.288, 8.368, 13.739], [9.076, 1.958, 14.024], [6.69, 4.342, 6.734], [7.545, 0.778, 5.11], [4.416, 7.71, 5.839], [2.776, 3.269, 6.114], [7.995, 7.553, 15.151], [5.593, 3.934, 7.877], [2.401, 5.958, 5.556], [9.656, 5.201, 7.386], [9.346, 6.672, 6.775], [8.499, -0.058, 11.887], [8.824, 0.057, 5.838], [2.828, 4.358, 11.3], [1.736, 7.604, 10.744], [1.083, 8.464, 9.597], [1.202, 10.078, 5.931], [2.55, 5.073, 8.012], [4.798, 6.534, 8.156], [1.212, 2.107, 14.751], [3.97, 4.287, 10.142], [6.364, 1.635, 5.867], [6.716, 6.126, 12.319], [6.475, 1.238, 7.449], [7.507, 5.526, 11.013], [3.366, 1.736, 6.221], [7.773, 1.135, 8.433], [0.888, 9.844, 7.522], [10.284, 2.816, 14.68], [8.456, 7.984, 7.099], [6.737, 3.186, 5.622], [3.232, 5.354, 12.527], [7.491, 10.379, 9.506], [1.851, 8.677, 5.338], [5.324, 8.013, 19.384], [4.947, 1.842, 23.072], [6.83, 6.392, 15.193], [9.996, 0.222, 17.945], [5.579, 9.516, 16.022], [3.196, 0.693, 23.496], [8.691, 4.976, 17.652], [4.636, 8.539, 14.686], [3.194, 9.759, 21.969], [6.699, 9.757, 21.967], [4.408, 3.932, 17.475], [4.946, 3.094, 21.49], [4.638, 6.525, 18.126], [6.699, 8.385, 23.437], [10.197, 8.384, 23.448], [8.458, 8.346, 21.486], [6.781, 3.268, 16.276], [3.194, 5.946, 23.498], [7.014, 6.922, 18.923], [4.947, 0.37, 21.682], [10.194, 4.504, 21.973], [8.446, 5.622, 21.678], [6.698, 0.692, 23.495], [1.402, 4.358, 17.553], [8.595, 8.046, 19.403], [4.946, 7.092, 23.069], [4.992, 2.318, 16.267], [1.438, 8.346, 21.486], [8.449, 3.096, 21.489], [10.278, 4.285, 19.928], [10.604, 4.367, 14.352], [6.824, 9.3, 19.86], [1.446, 0.373, 21.68], [3.193, 4.505, 21.976], [4.945, 5.619, 21.683], [1.403, 3.307, 19.358], [2.009, 7.315, 17.931], [6.698, 3.134, 23.444], [3.19, 9.289, 19.821], [8.448, 0.373, 21.677], [3.978, 5.507, 15.382], [9.801, 8.601, 17.798], [1.445, 3.095, 21.493], [3.192, 8.385, 23.437], [6.696, 5.944, 23.496], [8.448, 1.84, 23.071], [6.696, 4.506, 21.972], [4.699, 3.102, 19.362], [4.947, 8.344, 21.486], [10.105, 9.788, 19.862], [3.172, 4.408, 19.826], [1.148, 8.366, 19.38], [7.362, 8.66, 16.19], [1.513, 10.029, 17.762], [10.618, 1.931, 18.747], [8.448, 7.092, 23.068], [4.904, 9.231, 17.874], [10.192, 3.132, 23.447], [3.401, 0.164, 18.316], [8.055, 1.682, 15.969], [1.443, 7.093, 23.07], [2.911, 1.821, 19.333], [10.193, 5.94, 23.498], [10.197, 9.754, 21.971], [10.196, 0.689, 23.498], [1.444, 5.621, 21.682], [3.037, 5.678, 17.212], [6.512, 4.027, 19.52], [5.128, 1.502, 18.2], [10.237, 5.062, 16.393], [3.196, 3.135, 23.448], [1.445, 1.839, 23.075], [6.314, 0.812, 15.424], [3.819, 0.414, 16.269], [0.799, 8.159, 16.148], [5.039, 6.588, 13.782], [8.594, 3.227, 19.117], [2.59, 8.594, 11.695], [10.24, 7.078, 19.858], [2.443, 4.256, 14.31], [2.675, 0.536, 14.427], [7.332, 8.376, 11.648], [1.205, 9.463, 14.515], [9.425, 6.895, 15.649], [3.815, 2.617, 14.75], [6.481, 5.358, 17.334], [7.764, 6.88, 10.178], [0.483, 6.705, 11.256], [9.888, -0.149, 13.683], [9.67, 3.054, 16.2], [8.221, 1.29, 17.913], [1.504, 6.085, 15.741]]}, "notes_on_the_results": {"known_limit": "Where our DFT code holds a lanthanide's 4f shell in the core, it uses pslibrary's PAW files with an added f projector. That projector was set by agreement with VASP, so a repeat in VASP isn't wholly independent. "}, "run_times": ["melt and quench of 2 cells with the learned potential PET-MAD, 64 runs (164 atoms): 2,912 to 4,964 s each on 4 vCPUs (AMD EPYC, Intel Xeon).", "r²SCAN relaxation in our DFT code, 128 runs (164 atoms): 131 to 1,145 s each on 16 vCPUs (AMD EPYC, Intel Xeon).", "HSE06 single point in our DFT code, 4 runs (164 atoms): 548 to 1,209 s each on 16 vCPUs (AMD EPYC, Intel Xeon)."]}